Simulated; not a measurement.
{"formula": "TaVW2S8", "space_group": "Pmm2", "property": "magnetic ground state among collinear orders", "method": {"name": "r²SCAN+rVV10", "program": "dft", "known_error": "On metals of V to Ni other than oxides and halides in our tests, it told rightly whether a magnet has a net moment or is an antiferromagnet in 82 of 96, made strong magnets' net moments 14% too large on average, and gave moments to 13 of 22 that have no magnetic order. Its competing phases and elements may have used any of our builds. Put on one zero, their energies agreed within 0.13 meV per atom in nine of ten, but about one magnetic run in fifty ended in another state."}, "notes": ["The moments are spins alone, and a site's is that within a sphere whose radius is about 0.4 of its atom's shortest bond.", "A label such as W1 counts that element's sites, in the structure's order.", "The values with spin–orbit coupling rest on a further run, with no atom moved and the spins started along c. All the others leave it out.", "Plain r²SCAN's moments in the antiferromagnetic metals that we tested were about right where the measured ones are large, but 1 to 2 μB too high where those are about 2 μB or less. Plain r²SCAN also gives moments, small or large, to many metals that have no magnetic order.", "Without a U, r²SCAN+rVV10 can turn an insulating sulfide or selenide with moments into a metal, as r²SCAN did GaV₄S₈ in our tests, though most such metals had no gap in HSE06 either."], "caution": "Some of these results are doubtful; see the notes after them.", "structure": {"cell": {"a": 3.211, "b": 12.263, "c": 5.581}, "sites": [["Ta", "1a", 0, 0, 0], ["V", "1d", 0.5, 0.5, 0.1531], ["W", "1b", 0, 0.5, 0.6701], ["W", "1c", 0.5, 0, 0.492], ["S", "2g", 0, 0.126, 0.6582], ["S", "2g", 0, 0.377, 0.0013], ["S", "2h", 0.5, 0.1286, 0.1657], ["S", "2h", 0.5, 0.3776, 0.4916]], "relaxed_in": "r²SCAN+rVV10", "starting_structure": "a calculated one, made by putting other elements into a structure from the Materials Project or the Crystallography Open Database and relaxing it with the learned potential PET-OMat"}, "values": {"magnetic_order": "antiferromagnetic", "kind_of_order_is_decided_in_this_method": false, "net_moment_μB_per_formula_unit": 0.0, "site_moments_μB": {"V": [0.63, -0.63], "W1": [0.13, -0.13], "S2": [0.03, -0.03]}, "with_spin_orbit": {"sizes_of_spin_moments_μB": {"V": 0.64}}, "without_it_on_the_same_k_points": {"sizes_of_spin_moments_μB": {"V": 0.64}}, "list_of_orders": [{"order": "the ground state's order (spins opposed in none of the V–V pairs at 3.21 Å, all at 5.59 Å and none at 12.24 Å)", "energy_meV_per_magnetic_atom": -2.2}, {"order": "spins opposed in none of the V–V pairs at 3.21 Å, all at 5.59 Å and all at 12.24 Å", "energy_meV_per_magnetic_atom": -1.4}, {"order": "parallel spins", "energy_meV_per_magnetic_atom": 0}, {"order": "spins opposed in none of the V–V pairs at 3.21 Å, none at 5.59 Å and all at 12.24 Å", "energy_meV_per_magnetic_atom": 3.0}, {"order": "spins opposed in all of the V–V pairs at 3.21 Å, all at 5.59 Å and none at 12.24 Å (0.2 μB on V)", "energy_meV_per_magnetic_atom": 28}]}, "ground_state": {"method": "r²SCAN+rVV10", "program": "dft", "energy_above_hull_meV_per_atom": 40}, "notes_on_the_results": {"notes": ["By their coarse meshes of k-points, the list's energies can be several meV off.", "The magnetic order is undecided, since the lowest states are too close to rank with confidence. One of them has a net moment of 0.8 μB per formula unit, and the values are for another. Spins are parallel out to 3.21 Å, and opposed in all of the V–V pairs at 5.58 Å and in none at 6.42 Å. The spins form alternating (001) layers, 5.6 Å apart.", "This is the lowest state found from 15 collinear starts. The list's distances and energies, per V, are from rougher runs with fewer k-points, on the structure relaxed from parallel spins. With the two compared states relaxed and with the full k-points, this state lies 3.3 meV per V below parallel spins. The list leaves out further states, from +17.4 up."]}}